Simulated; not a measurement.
{"formula": "MgCdTe2", "space_group": "P3m1", "property": "Seebeck coefficient against doping and temperature", "of": {"carriers": "holes"}, "method": {"name": "Boltzmann equation at a constant relaxation time, on HSE06's bands with spin–orbit coupling, as our own script fitted them to its levels and r²SCAN's", "program": "The DFT code and BoltzTraP2 26.3.1", "known_error": "In our only tests with gaps over 1 eV in r²SCAN, on three oxides and TiCoSb, whose gaps reach 2.2 eV, it fell short of all 14 measured coefficients, typically by a third."}, "notes": ["BoltzTraP2 interpolated the bands from 275 k-points that symmetry leaves distinct, and misses further points near the edges by about 1 meV.", "Each mass is that of one parabolic band with as many holes and the same conductivity or Seebeck coefficient.", "The values without an axis are for grains of all orientations side by side.", "While one sign of carrier conducts, the coefficient depends on how the relaxation time changes with energy, and not on its length. The second set of values has scattering in proportion to the density of states, which in doped crystals missed measurements by more, nearly always falling short, and sometimes had the wrong sign.", "The highest power factor is sought among the dopings of 10¹⁷ to 10²¹ per cm³ that give the coefficient the carriers' own sign, and leave the Fermi level within 0.5 eV of the gap.", "Doping only moves the Fermi level in the static crystal's bands, which is crude at 10²¹ per cm³. Phonon drag and polarons are left out, and whether the crystal can be so doped or so heated isn't calculated.", "The remaining notes are on the crystal's structure and ground state.", "The gap in r²SCAN+rVV10 is typically 20 to 30% too narrow, by our tests.", "With spin–orbit coupling a gap in r²SCAN+rVV10 is usually too narrow, so it needn't be nearer the real one than the gap without."], "caution": "The crystal's structure or ground state is in some doubt; see the notes after the results.", "values": {"net_doping_per_cm3": [1e+18, 1e+19, 1e+20, 1e+21], "seebeck_coefficient_microvolt_per_K": {"300 K": [554, 356, 165, 39], "600 K": [631, 433, 238, 76], "900 K": [678, 480, 284, 108]}, "seebeck_coefficient_with_scattering_by_density_of_states_microvolt_per_K": {"300 K": [513, 318, 139, 24], "600 K": [596, 398, 205, 47], "900 K": [638, 440, 244, 68]}, "seebeck_coefficient_by_axis_microvolt_per_K": {"a": {"300 K": [561, 364, 174, 43], "600 K": [642, 444, 248, 81], "900 K": [688, 490, 294, 115]}, "c": {"300 K": [546, 348, 155, 34], "600 K": [619, 421, 226, 67], "900 K": [664, 466, 270, 97]}}, "conductivity_over_relaxation_time_1e18_per_ohm_m_s": {"300 K": [0.027, 0.27, 2.8, 29], "600 K": [0.029, 0.29, 2.9, 29], "900 K": [0.029, 0.29, 2.9, 28]}, "conductivity_over_relaxation_time_by_axis_1e18_per_ohm_m_s": {"a": {"300 K": [0.02, 0.21, 2.2, 27], "600 K": [0.023, 0.23, 2.4, 26], "900 K": [0.024, 0.24, 2.5, 26]}, "c": {"300 K": [0.041, 0.41, 4.1, 35], "600 K": [0.04, 0.4, 3.9, 34], "900 K": [0.037, 0.37, 3.7, 32]}}, "undoped_seebeck_coefficient_microvolt_per_K": {"900 K": -493}, "undoped_seebeck_coefficient_with_scattering_by_density_of_states_microvolt_per_K": {"900 K": -618}, "undoped_seebeck_coefficient_by_axis_microvolt_per_K": {"a": {"900 K": -614}, "c": {"900 K": -172}}, "undoped_conductivity_over_relaxation_time_1e18_per_ohm_m_s": {"900 K": 0.0011}, "undoped_conductivity_over_relaxation_time_by_axis_1e18_per_ohm_m_s": {"a": {"900 K": 0.0012}, "c": {"900 K": 0.00088}}, "undoped_carriers_of_each_sign_per_cm3": {"900 K": 9700000000000000.0}, "fermi_level_below_the_valence_band_top_eV": {"300 K": [-0.1, -0.04, 0.04, 0.26], "600 K": [-0.25, -0.13, 0.0, 0.25], "900 K": [-0.42, -0.24, -0.05, 0.23]}, "conductivity_mass_in_electron_masses": {"300 K": [1.0, 1.0, 1.0, 0.96], "600 K": [0.99, 0.98, 0.98, 0.98], "900 K": [0.98, 0.98, 0.98, 1.0]}, "seebeck_mass_in_electron_masses": {"300 K": [1.6, 1.6, 1.5, 1.3], "600 K": [1.5, 1.5, 1.4, 1.3], "900 K": [1.4, 1.4, 1.4, 1.3]}, "highest_power_factor_over_relaxation_time_1e10_W_per_m_K2_s": {"300 K": 7.8, "600 K": 20, "900 K": 34}, "doping_at_that_power_factor_per_cm3": {"300 K": 1e+20, "600 K": 3e+20, "900 K": 6e+20}, "seebeck_coefficient_at_that_power_factor_microvolt_per_K": {"300 K": 142, "600 K": 142, "900 K": 146}, "gap_of_these_bands_eV": 1.52}, "structure": {"cell": {"a": 4.405, "c": 7.344}, "sites": [["Mg", "1a", 0, 0, 0], ["Cd", "1b", "1/3", "2/3", 0.4666], ["Te", "1b", "1/3", "2/3", 0.841], ["Te", "1c", "2/3", "1/3", 0.2866]], "relaxed_in": "r²SCAN+rVV10", "starting_structure": "a calculated one from the Alexandria database"}, "ground_state": {"method": "r²SCAN+rVV10", "program": "dft", "energy_above_hull_meV_per_atom": 77, "magnetic_order": "none"}, "notes_on_the_results": {"notes": ["The bands are r²SCAN's, corrected by a fit to HSE06's own levels at 44 k-points. Near the edges the fit misses a point that is left out of it by about 2 meV, on average.", "The bands have a gap of 1.52 eV, against a gap of 1.29 eV in r²SCAN with spin–orbit coupling.", "Within 0.3 eV of their top, the valence bands have maxima at Γ (one valley) and at Γ (one valley, 0.03 eV lower).", "The undoped values hang on the gap, and the coefficient above all on the assumption that electrons and holes have the same relaxation time. At 900 K they hold only for a perfect crystal, since a real one's defects can outnumber so few carriers. At 300 and 600 K the gap is too wide for the sums to give them.", "The remaining notes are on the crystal's structure and ground state.", "Another structure of this formula, one from the Materials Project in space group R3m, lies 75 meV per atom below the crystal."]}, "run_times": {"this_property": ["r²SCAN single point, 2 runs (4 atoms): 7 s (75 k-points) and 10 s (375 k-points) on 4 vCPUs (AMD EPYC).", "r²SCAN single point with band energies, 3 runs (4 atoms, 75 k-points): from 7 s (bands at 31 k-points) to 13 s (bands at 69 k-points) on 4 vCPUs (AMD EPYC), summing to 29 s.", "r²SCAN+SOC single point with band energies, 5 runs (4 atoms, 75 k-points): from 16 s (bands at 3 k-points) to 34 s (bands at 44 k-points) on 4 vCPUs (Intel Xeon), summing to 2.1 min.", "r²SCAN+SOC single point with band energies, 2 runs (4 atoms, 75 k-points): 12 s (bands at 119 k-points) and 15 s (bands at 129 k-points) on 16 vCPUs (Intel Xeon).", "Gaussian-process model of a hybrid's correction to the bands, 3 runs: 1 s each on 4 vCPUs (AMD EPYC), summing to 3 s.", "HSE06+SOC single point with band energies, 2 runs (4 atoms, 75 k-points, light settings): 73 s (bands at 14 k-points) and 3.8 min (bands at 18 k-points) on 16 vCPUs (Intel Xeon).", "BoltzTraP2, band interpolation and Boltzmann transport (4 atoms, 10 bands, 275 irreducible k-points): 24 s on 4 vCPUs (AMD EPYC).", "BoltzTraP2, band interpolation and search for valleys (4 atoms, 10 bands, 275 irreducible k-points): 21 s on 4 vCPUs (AMD EPYC).", "Together these used 1.7 vCPU-hours."]}}